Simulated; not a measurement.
{"material": "amorphous Ta₆₁Mg₃₉ oxide", "nominal_atomic_percent": {"Mg": 13.38, "O": 65.69, "Ta": 20.93}, "how_its_cells_were_made": "The learned potential PET-MAD-S 1.6 cooled 6 melts of about 97 atoms (starting temperature 3900 to 4400 K) at 86 to 97 K/ps, with its pressure corrected to DFT's, to 45% of their starting temperature, and then to 300 K in a few ps. VASP, in r²SCAN+rVV10 without spin, then relaxed each glass's atoms and volume at 0 K. Springs kept the hot anions from pairing. So fast a quench leaves more disorder than a real glass has, and the composition may really crystallise or unmix.", "cell": "Number 1 of 6. One cell's values scatter about the glass's.", "atoms_in_the_cell": {"Mg": 13, "O": 63, "Ta": 20}, "structure": {"method": "A learned potential's quench, last relaxed in r²SCAN+rVV10 by our DFT code.", "cubic_cell_side_angstrom": 10.61, "positions_angstrom": {"Mg": [[0.6, 1.31, 0.76], [6.99, 4.27, 4.99], [0.62, 1.7, 8.28], [2.22, 9.23, 2.84], [1.99, 3.22, 2.54], [5.66, 0.94, 10.61], [1.58, 5.95, 4.39], [6.82, 9.09, 9.3], [10.33, 4.14, 0.36], [7.62, 10.26, 2.2], [5.83, 3.62, 8.63], [4.91, 4.99, 2.14], [4.52, 6.23, 9.17]], "O": [[6.69, 6.92, 1.66], [8.61, 7.39, 4.14], [4.23, 7.05, 7.3], [5.47, 0.62, 4.95], [3.93, 4.97, 0.24], [1.06, 1.75, 4.0], [0.34, 4.38, 4.41], [5.71, 1.29, 2.05], [5.98, 7.65, 5.36], [2.4, 2.71, 8.17], [8.22, 5.04, 6.27], [8.53, 1.39, 2.65], [7.45, 2.01, 0.34], [1.19, 7.62, 0.79], [9.17, 2.1, 5.33], [6.24, 2.84, 3.91], [1.29, 0.37, 9.6], [4.02, 4.51, 8.38], [7.69, 3.14, 8.16], [0.71, 0.77, 6.47], [3.67, 10.08, 9.43], [9.06, 9.06, 1.63], [6.39, 5.44, 9.3], [2.3, 2.4, 0.7], [8.2, 7.61, 9.99], [9.63, 8.98, 6.71], [0.69, 7.59, 3.22], [9.38, 0.69, 8.07], [9.39, 6.11, 1.13], [6.44, 9.81, 0.57], [0.5, 7.08, 5.82], [8.38, 3.93, 3.33], [0.09, 8.66, 9.5], [3.31, 7.06, 4.43], [10.4, 3.42, 7.52], [2.78, 4.99, 5.85], [9.43, 10.04, 4.43], [4.03, 6.85, 1.74], [6.72, 4.38, 1.28], [3.54, 9.28, 1.23], [8.8, 4.68, 9.83], [3.26, 0.34, 3.48], [5.23, 4.51, 6.09], [5.14, 2.21, 7.3], [3.62, 10.4, 6.58], [6.15, 8.98, 2.97], [5.83, 5.67, 3.87], [10.02, 2.24, 10.06], [7.44, 0.15, 6.35], [5.41, 7.8, 10.0], [0.06, 3.01, 1.95], [10.18, 6.24, 8.19], [6.8, 0.56, 8.9], [1.4, 9.53, 4.65], [4.76, 2.55, 10.01], [3.33, 2.2, 5.34], [2.84, 7.68, 9.5], [1.86, 8.78, 7.38], [5.59, 9.29, 7.68], [1.51, 4.83, 10.31], [1.16, 10.13, 1.39], [3.9, 3.33, 2.9], [1.96, 5.24, 2.41]], "Ta": [[7.26, 2.69, 2.26], [3.09, 3.36, 9.93], [3.7, 8.87, 7.98], [2.38, 6.11, 0.88], [5.59, 0.45, 6.8], [4.54, 6.33, 5.54], [2.06, 0.6, 5.2], [9.25, 0.4, 6.09], [4.61, 1.69, 3.57], [5.22, 8.39, 1.16], [7.51, 5.8, 0.12], [9.79, 7.85, 0.53], [0.22, 7.92, 7.64], [10.03, 2.98, 3.8], [6.82, 7.36, 3.7], [3.57, 3.56, 6.73], [9.14, 4.64, 7.79], [10.32, 8.3, 4.56], [8.32, 1.77, 9.25], [1.96, 9.46, 10.4]]}}, "density": {"method": "The volume that VASP's r²SCAN+rVV10 gave after the learned potential's quench.", "known_error": "It was 4% from the measured density (root mean square) in 45 oxide glasses and dense films.", "g_per_cm3": 6.87}, "thermal_conductivity": {"method": "Calculated by the harmonic theory of Allen and Feldman, in r²SCAN+rVV10 without spin, by our plane-wave PAW DFT code. That relaxed the cell's atoms again at its volume, to 0.003 eV/Å, and found its force constants by perturbation theory, at 500 eV and Γ. They were interpolated to 4×4×4 wavevectors, with the long-ranged forces of the Born charges. A mode's diffusivity sums its couplings to the others by the heat flux, and we gave that sum's delta function a Gaussian's standard deviation of 1.2 meV, which is four spacings of the lower half of the modes. The modes have Bose–Einstein statistics, and the structure is frozen at every temperature. Anharmonicity, the long free paths of sound waves, any electrons' heat and a film's interfaces are left out.", "known_error": "It usually reads low, and it failed its check on films. For about 55 bulk oxide glasses at room temperature, it gave a median 0.8 of the measured value, and 0.65 to 1.1 for eight in ten. About a quarter of those were measured as diffusivities, which we multiplied by our own heat capacities. For 19 oxide and nitride films the median was 0.8 too, but that range was 0.5 to 1.6, and it predicted the changes between one laboratory's films no better than assuming none. In–Zn and In–Ga–Zn oxides read 0.45 to 0.75, and no oxide of Hf or Zr could be checked. Other temperatures are nearly unchecked, and the cold values can be much lower still, as Si₃N₄'s was at 100 K.", "at_300_k_w_per_m_k": 0.797, "along_x_y_and_z_at_300_k_w_per_m_k": [0.883, 0.758, 0.749], "by_temperature_w_per_m_k": {"100 K": 0.374, "150 K": 0.532, "200 K": 0.649, "250 K": 0.735, "300 K": 0.797, "400 K": 0.876, "500 K": 0.922, "600 K": 0.949}}, "dielectric_response": {"method": "Perturbation theory in r²SCAN+rVV10 by our DFT code, on a shifted 2×2×2 mesh, with the ions' part from the harmonic modes at Γ. One soft mode can dominate that part in a cell.", "known_error": "These weren't themselves checked against measurements. In 356 oxide cells both constants were a median 2% above those of a method in VASP, whose static constant erred by about 25% against measured oxides. That one was 1.6 to 1.8 times too high for five of nine films with much La or Zr, and only 0.4 to 0.6 of the four highest measured constants, those of Nb₂O₅, SrTa₂O₆, LaLuO₃ and a bismuth borate.", "electronic_dielectric_constant": 3.93, "static_dielectric_constant": 18.2, "mean_born_charges_e": {"Mg": 2.31, "O": -2.25, "Ta": 5.6}}, "run_times": ["r²SCAN+rVV10 relaxation, perturbation theory with a field and Allen–Feldman sums in our DFT code (96 atoms): 429 s on 16 vCPUs (AMD EPYC)."]}